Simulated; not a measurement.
{"material": "amorphous Hf₅₁Ti₃₅Zr₁₄ oxide", "nominal_atomic_percent": {"Hf": 17.0, "O": 66.67, "Ti": 11.67, "Zr": 4.67}, "how_its_cells_were_made": "The learned potential PET-MAD-S 1.6 cooled 6 melts of about 100 atoms (starting temperature 3700 to 4400 K) at 81 to 98 K/ps, with its pressure corrected to DFT's, to 45% of their starting temperature, and then to 300 K in a few ps. VASP, in r²SCAN+rVV10 without spin, then relaxed each glass's atoms and volume at 0 K. Springs kept the hot anions from pairing. So fast a quench leaves more disorder than a real glass has, and the composition may really crystallise or unmix.", "cell": "Number 6 of 6. One cell's values scatter about the glass's.", "atoms_in_the_cell": {"Hf": 17, "O": 66, "Ti": 11, "Zr": 5}, "structure": {"method": "A learned potential's quench, last relaxed in r²SCAN+rVV10 by our DFT code.", "cubic_cell_side_angstrom": 10.771, "positions_angstrom": {"Hf": [[9.24, 4.39, 4.02], [3.89, 2.49, 5.49], [10.63, 7.37, 9.37], [8.64, 7.85, 3.93], [3.45, 4.19, 2.51], [7.02, 10.53, 1.6], [3.48, 5.44, 10.36], [5.48, 2.49, 10.66], [8.96, 2.01, 10.3], [6.45, 1.88, 7.57], [8.92, 5.99, 6.83], [10.3, 10.22, 0.34], [6.77, 2.17, 4.27], [1.48, 2.18, 9.63], [0.67, 2.15, 1.96], [7.42, 8.13, 9.75], [2.74, 8.53, 10.52]], "O": [[4.42, 1.36, 7.13], [5.95, 3.23, 6.07], [6.84, 7.17, 3.03], [9.65, 1.15, 1.47], [1.5, 9.72, 6.32], [2.26, 6.76, 6.41], [2.06, 0.66, 8.35], [10.59, 3.93, 2.59], [4.03, 5.76, 8.36], [9.67, 6.29, 3.05], [10.57, 8.77, 7.71], [10.18, 5.96, 10.73], [0.36, 9.86, 2.21], [2.46, 10.41, 3.94], [4.88, 3.58, 3.88], [8.87, 4.37, 8.15], [9.91, 9.64, 4.62], [6.97, 0.57, 6.14], [6.7, 9.11, 8.2], [6.37, 8.85, 0.6], [7.47, 8.44, 5.46], [4.85, 6.02, 5.48], [2.16, 4.99, 1.12], [4.95, 1.07, 4.39], [8.7, 7.07, 8.52], [4.55, 4.08, 0.69], [7.38, 3.87, 3.25], [8.56, 2.68, 5.19], [3.35, 4.1, 6.56], [0.09, 1.27, 3.77], [8.36, 1.94, 8.26], [6.8, 6.23, 10.15], [1.39, 7.56, 1.51], [5.63, 9.71, 2.93], [4.68, 5.93, 2.63], [1.36, 0.94, 0.5], [3.27, 9.31, 1.52], [7.8, 0.73, 3.35], [3.82, 9.57, 9.27], [6.8, 5.66, 7.43], [5.8, 0.99, 9.26], [9.91, 7.28, 5.56], [7.45, 3.34, 10.51], [9.27, 8.58, 10.47], [10.42, 0.74, 9.35], [0.72, 3.22, 7.83], [5.78, 3.69, 8.68], [3.78, 8.13, 3.67], [10.7, 3.01, 10.76], [1.43, 7.86, 4.33], [2.06, 1.8, 5.58], [1.94, 6.76, 9.58], [3.57, 1.81, 10.05], [10.16, 4.51, 5.81], [10.55, 0.82, 6.61], [4.8, 9.48, 5.83], [0.18, 6.22, 7.65], [5.97, 1.47, 1.46], [2.37, 4.03, 9.41], [7.95, 5.78, 4.97], [2.39, 5.28, 3.9], [8.59, 9.3, 2.37], [8.16, 0.15, 10.68], [4.2, 7.18, 0.26], [2.47, 2.52, 2.73], [0.91, 9.22, 9.93]], "Ti": [[7.31, 4.82, 9.16], [4.33, 10.07, 4.2], [3.06, 6.7, 4.71], [5.09, 5.01, 7.12], [0.73, 7.92, 6.17], [1.13, 0.41, 5.12], [6.54, 9.54, 6.45], [3.94, 0.52, 8.77], [0.49, 10.46, 7.89], [9.55, 10.72, 3.31], [1.87, 8.87, 2.75]], "Zr": [[1.87, 5.01, 7.71], [9.75, 2.76, 6.92], [0.31, 5.79, 1.61], [6.14, 5.43, 3.95], [5.12, 7.87, 2.01]]}}, "density": {"method": "The volume that VASP's r²SCAN+rVV10 gave after the learned potential's quench.", "known_error": "It was 4% from the measured density (root mean square) in 45 oxide glasses and dense films.", "g_per_cm3": 6.74}, "thermal_conductivity": {"method": "Calculated by the harmonic theory of Allen and Feldman, in r²SCAN+rVV10 without spin, by our plane-wave PAW DFT code. That relaxed the cell's atoms again at its volume, to 0.003 eV/Å, and found its force constants by perturbation theory, at 500 eV and Γ. They were interpolated to 4×4×4 wavevectors, with the long-ranged forces of the Born charges. A mode's diffusivity sums its couplings to the others by the heat flux, and we gave that sum's delta function a Gaussian's standard deviation of 1.2 meV, which is four spacings of the lower half of the modes. The modes have Bose–Einstein statistics, and the structure is frozen at every temperature. Anharmonicity, the long free paths of sound waves, any electrons' heat and a film's interfaces are left out.", "known_error": "It usually reads low, and it failed its check on films. For about 55 bulk oxide glasses at room temperature, it gave a median 0.8 of the measured value, and 0.65 to 1.1 for eight in ten. About a quarter of those were measured as diffusivities, which we multiplied by our own heat capacities. For 19 oxide and nitride films the median was 0.8 too, but that range was 0.5 to 1.6, and it predicted the changes between one laboratory's films no better than assuming none. In–Zn and In–Ga–Zn oxides read 0.45 to 0.75, and no oxide of Hf or Zr could be checked. Other temperatures are nearly unchecked, and the cold values can be much lower still, as Si₃N₄'s was at 100 K.", "at_300_k_w_per_m_k": 0.784, "along_x_y_and_z_at_300_k_w_per_m_k": [0.796, 0.767, 0.789], "by_temperature_w_per_m_k": {"100 K": 0.37, "150 K": 0.52, "200 K": 0.636, "250 K": 0.722, "300 K": 0.784, "400 K": 0.864, "500 K": 0.909, "600 K": 0.937}}, "dielectric_response": {"method": "Perturbation theory in r²SCAN+rVV10 by our DFT code, on a shifted 2×2×2 mesh, with the ions' part from the harmonic modes at Γ. One soft mode can dominate that part in a cell.", "known_error": "These weren't themselves checked against measurements. In 356 oxide cells both constants were a median 2% above those of a method in VASP, whose static constant erred by about 25% against measured oxides. That one was 1.6 to 1.8 times too high for five of nine films with much La or Zr, and only 0.4 to 0.6 of the four highest measured constants, those of Nb₂O₅, SrTa₂O₆, LaLuO₃ and a bismuth borate.", "electronic_dielectric_constant": 4.49, "static_dielectric_constant": 19.9, "mean_born_charges_e": {"Hf": 5.15, "O": -2.5, "Ti": 4.71, "Zr": 5.17}}, "run_times": ["r²SCAN+rVV10 relaxation, perturbation theory with a field and Allen–Feldman sums in our DFT code (99 atoms): 905 s on 16 vCPUs (AMD EPYC)."]}